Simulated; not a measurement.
{"formula": "Na6UO6", "space_group": "R-3", "property": "relaxed structure and formation energy", "method": {"name": "r²SCAN", "program": "dft", "known_error": "On compounds of Pa to Cm in our tests, with or without rVV10, it missed over 50 measured formation enthalpies by 0.07 to 0.08 eV per atom and 147 volumes by 2.2% on average. Its competing phases and elements may have used any of our builds. Put on one zero, their energies agreed within 0.13 meV per atom in nine of ten, but about one magnetic run in fifty ended in another state."}, "notes": ["A learned potential took the relaxation's first steps, and DFT finished it. No distortion of lower symmetry was looked for, except any that an order of spins or orbitals brings, so the crystal may be unstable against one.", "The values with spin–orbit coupling rest on a further run, with no atom moved. All the others leave it out. With Pa to Cm we haven't tested the coupling's effect on the formation energy against measurement, and it can differ much between functionals and between programs.", "The hull is built from a list of measured and predicted phases of these elements, in the same method. Most of those were relaxed by a learned potential and then loosely by DFT, which in a few left the potential's cell as it was.", "In our tests the cohesive energies of Th to Cm missed by up to 1 eV per atom.", "The formation energy is relative to bcc Na, α-U and O₂ molecules.", "Our list of phases has no other structure of this formula, so none was compared.", "Uranium has no stable isotope, so this crystal is radioactive.", "Where empty 5f levels set the gap, that in r²SCAN can be far narrower than a hybrid functional's, and we haven't tested it against measurement.", "With spin–orbit coupling a gap in r²SCAN is usually too narrow, so it needn't be nearer the real one than the gap without."], "values": {"formation_energy_eV_per_atom": -2.275, "energy_above_hull_meV_per_atom": 0, "cohesive_energy_eV_per_atom": 4.5, "band_gap_eV": 2.56, "gap_is_direct": false, "least_direct_gap_eV": 2.58, "density_g_per_cm3": 4.31, "volume_Å3_per_atom": 14.0, "magnetic_order": "none", "formation_energy_with_spin_orbit_eV_per_atom": -2.296, "band_gap_with_spin_orbit_eV": 2.25, "least_direct_gap_with_spin_orbit_eV": 2.26, "dimensions_of_bonding": 3, "is_polar": false, "nearest_neighbours_Å": {"U–O": 2.11, "Na–O": 2.29}, "neighbours": {"Na": "5 O at 2.29 to 2.50 Å [distorted NaO₅ square pyramid]", "U": "6 O at 2.11 Å [UO₆ octahedron]", "O": "1 U at 2.11 Å and 5 Na at 2.29 to 2.50 Å"}, "shortest_distances_of_other_pairs_Å": {"Na–Na": 3.01, "Na–U": 3.29}, "lowest_mixture_of_other_formulas": [{"formula": "Na4UO5", "space_group": "I4/m", "share_of_atoms": 0.769, "formation_energy_eV_per_atom": -2.529, "structure_is_from": "the Materials Project"}, {"formula": "Na2O", "space_group": "Fm-3m", "share_of_atoms": 0.231, "formation_energy_eV_per_atom": -1.356, "structure_is_from": "the Materials Project"}], "energy_above_that_mixture_meV_per_atom": -17}, "structure": {"cell": {"a": 9.054, "c": 7.691}, "sites": [["Na", "18f", 0.0411, 0.2602, 0.6692], ["U", "3a", 0, 0, 0], ["O", "18f", 0.0486, 0.2091, 0.1592]], "relaxed_in": "r²SCAN", "before_relaxation": {"source": "a guess, made by putting other elements into another crystal's structure, and relaxing or resizing it with learned potentials", "space_group": "R-3", "cell": {"a": 8.934, "c": 7.82}, "sites": [["Na", "18f", 0.0395, 0.2589, 0.6695], ["U", "3a", 0, 0, 0], ["O", "18f", 0.0496, 0.2111, 0.158]]}}, "notes_on_the_results": {"notes": ["Through its 5 O, Na shares edges with 6 Na and 2 U, and corners with 8 Na (Na–O–Na 89 to 170°) and 1 U. Through its 6 O, U shares edges with 12 Na, and corners with 6 Na.", "The relaxed crystal is itself among the listed phases, one built by analogy with a form of Li₆UO₆.", "No moments survive from a start with parallel spins.", "The band gap is indirect, from the zone-boundary point k = (0.5, 0.5, 0) to the zone-boundary point k = (0, 1, 0.5). The least direct gap lies at the zone-boundary point k = (0.5, 0.5, 0). Here k is in the reciprocal axes of the conventional cell."]}, "run_times": {"relaxation_and_ground_state": ["The learned potential PET-OMat, first guess at the structure, which DFT may not use (13 atoms): 16 s on 4 vCPUs (AMD EPYC).", "r²SCAN single point, 3 runs (13 atoms): from 8 s (54 k-points) to 14 s (208 k-points) on 4 vCPUs (Intel Xeon), summing to 32 s.", "r²SCAN relaxation (13 atoms, 54 k-points, 6 steps): 37 s on 4 vCPUs (Intel Xeon).", "r²SCAN single point with band energies (13 atoms, 4×4×4 k-mesh, bands at 85 k-points): 3 s on 16 vCPUs (AMD EPYC).", "r²SCAN single point with band energies (13 atoms, 4×4×4 k-mesh, bands at 53 k-points): 15 s on 4 vCPUs (Intel Xeon).", "r²SCAN+SOC single point with band energies, 2 runs (13 atoms, 54 k-points): 7 s (with a search for the band edges over many further k-points) and 12 s (bands at 10 k-points) on 16 vCPUs (Intel Xeon).", "Together these used 13 vCPU-minutes."]}}